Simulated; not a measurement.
{"formula": "Cs2KAlSb2", "space_group": "Ibam", "property": "band gap", "method": {"name": "HSE06, without phonons or spin–orbit coupling, but for the values that name the coupling", "program": "dft", "known_error": "In our tests on 150 semiconductors to which it gave 1 to 4 eV, HSE06 missed the measured gap by 0.3 eV on average, and was up to about 1 eV too narrow in ionic ones."}, "notes": ["HSE06's band edges were sought on its k-mesh, at points where the ground state's bands lie at or near their edges, and where its own levels pointed to a narrower gap. So a place that symmetry doesn't fix is usually taken from those bands, and is only rough.", "The change that spin–orbit coupling makes to the gap is from HSE06 made self-consistent with it.", "Coordinates of k are in the reciprocal axes of the conventional cell."], "structure": {"cell": {"a": 7.977, "b": 16.499, "c": 7.288}, "sites": [["Cs", "8j", 0.2525, 0.3278, 0], ["K", "4a", 0, 0, 0.25], ["Al", "4b", 0.5, 0, 0.25], ["Sb", "8j", 0.1839, 0.589, 0]], "relaxed_in": "r²SCAN+rVV10", "starting_structure": "a calculated one from the Open Quantum Materials Database"}, "values": {"band_gap_eV": 1.67, "gap_type": "indirect", "valence_top_at": "near k = (0, 0.58, 0)", "conduction_bottom_at": "Γ", "least_direct_gap_eV": 1.72, "least_direct_gap_at": "Γ", "band_gap_with_spin_orbit_eV": 1.63, "least_direct_gap_with_spin_orbit_eV": 1.72}, "ground_state": {"method": "r²SCAN+rVV10", "program": "dft", "energy_above_hull_meV_per_atom": 0, "band_gap_eV": 1.38, "band_gap_with_spin_orbit_eV": 1.35, "magnetic_order": "none"}, "notes_on_the_results": {"notes": ["At their nearest, the two edges' k-points lie 0.22 Å⁻¹ apart."]}, "run_times": {"this_property": ["HSE06 single point with band energies (12 atoms, 32 k-points, bands at 9 k-points): 17 s on 32 vCPUs (AMD EPYC).", "HSE06 single point with band energies (12 atoms, 9 k-points, bands at 2 k-points): 10 s on 16 vCPUs (AMD EPYC).", "HSE06+SOC single point with band energies (12 atoms, 9 k-points, bands at 2 k-points): 78 s on 16 vCPUs (AMD EPYC).", "Together these used 33 vCPU-minutes."]}}